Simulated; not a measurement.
{"formula": "RbU(PO4)2", "space_group": "P-3m1", "property": "effective masses", "method": {"name": "r²SCAN+U without spin–orbit coupling or phonons, as the bare bands' conductivity masses, averaged over each edge's carriers at 300 K", "program": "The DFT code and BoltzTraP2 26.3.1"}, "notes": ["A carrier's mass is the harmonic mean over directions.", "The distance to the next band is the least at one k-point, among the states within 0.1 eV of the edge.", "A density-of-states mass is that of one band with both spins which would hold as many carriers.", "The moments are held in their order, which a real crystal may have lost at 300 K. Another order, even of nearly the same energy, can halve or double a heavy mass.", "Values are capped at 50 mₑ. A heavier mass is only rough, and the interpolation's noise can make it far too light.", "These masses can depend strongly on the U, and with the same U two codes differed by a quarter in one of our tests. Real carriers in such a crystal may hop as small polarons, which are left out.", "In reality an actinide's 5f bands are much changed by spin–orbit coupling and by correlation, which are left out, so the figures for any edge that is made of them are only a rough guide.", "The remaining notes are on the crystal's structure and ground state.", "The ground state's moments on uranium are the spins alone, without the orbital moments that spin–orbit coupling brings. The real moments on uranium, and their order, may be quite different, or they may vanish.", "In our tests on UO₂, CeO₂ and CeF₃, the gap in r²SCAN+U was about 1 to 3 eV too narrow (against the measured gaps in Chen and Kaltsoyannis, J. Phys. Chem. C 126, 11426, 2022; Lukens et al., Chemical Science, 2023; and Itoh et al., Journal of Luminescence, 2009).", "With spin–orbit coupling a gap in r²SCAN+U is usually too narrow, so it needn't be nearer the real one than the gap without.", "r²SCAN+U can choose the wrong magnetic order, or give one to a crystal that really has none."], "caution": "Some of these results are doubtful; see the notes after them.", "structure": {"cell": {"a": 5.452, "c": 8.292}, "sites": [["Rb", "1a", 0, 0, 0], ["U", "1b", 0, 0, 0.5], ["P", "2d", "1/3", "2/3", 0.271], ["O", "2d", "1/3", "2/3", 0.0931], ["O", "6i", 0.1813, 0.8187, 0.3455]], "relaxed_in": "r²SCAN+U (U = 1 eV on uranium)", "starting_structure": "a calculated one from the Alexandria database"}, "values": {"electron_mass_mₑ": 4.1, "electron_masses_by_direction_mₑ": {"in the ab plane": 2.7, "along c": "over 50"}, "electron_density_of_states_mass_mₑ": 7.2, "effective_density_of_conduction_states_at_300_K_per_cm3": 4.8e+20, "conduction_bottom_at": "L", "distance_to_the_next_conduction_band_of_its_spin_eV": 0.07, "distance_to_the_conduction_bottom_of_the_other_spin_eV": 0.24, "hole_mass_mₑ": "over 50", "hole_masses_by_direction_mₑ": {"in the ab plane": "over 50", "along c": "over 50"}, "hole_density_of_states_mass_mₑ": 26, "effective_density_of_valence_states_at_300_K_per_cm3": 3.4e+21, "valence_top_at": "K", "distance_to_the_next_valence_band_of_its_spin_eV": 0.0, "distance_to_the_valence_top_of_the_other_spin_eV": 0.09}, "ground_state": {"method": "r²SCAN+U", "program": "dft", "energy_above_hull_meV_per_atom": 11, "magnetic_order": "ferromagnetic", "kind_of_order_is_decided_in_this_method": false}, "notes_on_the_results": {"notes": ["Electrons, whose edge lies at L: 2.72 mₑ in the ab plane and 540 along c, with a harmonic mean of 4.08. Their density-of-states mass, that of one band with both spins which would hold as many carriers as all their valleys do, is 7.18 mₑ. At the edge's own wavevector, the next band of its spin lies 0.20 eV higher. Among the states within 0.1 eV of the edge, that vertical distance falls to about 0.07 eV. The other spin's edge lies about 0.24 eV higher.", "The valence band comes within 0.02 eV of its top at L too.", "Holes, whose edge lies at K: 190 mₑ in the ab plane and 2800 along c, with a harmonic mean of 280. Their band comes within 0.02 eV of that edge at L, where the gap counts as direct. Their density-of-states mass, that of one band with both spins which would hold as many carriers as all their valleys do, is 26.3 mₑ. At the edge's own wavevector, the next band of its spin lies 0.39 eV lower. Among the states within 0.1 eV of the edge, that vertical distance falls to zero. The other spin's edge lies about 0.09 eV lower.", "HSE06 puts the valence top at Γ, so the holes' masses may differ from these.", "The remaining notes are on the crystal's structure and ground state.", "The magnetic order is undecided, since the lowest states are too close to rank with confidence.", "The gap depends on the order: in r²SCAN+U and on the same k-points, another state, with opposed spins and no net moment, has a gap that is 0.06 eV wider."], "on_the_method": {"known_error": "We have no test on magnets or on bands as narrow as its electrons' and holes', whose masses depend strongly on the functional and the U, and whose real carriers often hop as small polarons."}}, "run_times": {"this_property": ["r²SCAN+U single point with band energies, 5 runs (12 atoms, 240 k-points, spin-polarised): from 34 s to 70 s (both of those: bands at 320 k-points) on 16 vCPUs, summing to 4.2 min.", "BoltzTraP2, band interpolation and Boltzmann transport (12 atoms, 18 bands, 408 irreducible k-points): 9 s on 4 vCPUs (AMD EPYC).", "Together these used 68 vCPU-minutes."]}}